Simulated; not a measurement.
{"formula": "NiSbS", "space_group": "Pmn2_1", "property": "magnetic moments under pressure", "method": {"name": "r²SCAN, from cells of slightly less and more volume with the shape and atoms relaxed, at 0 K", "program": "dft", "known_error": "In our tests of r²SCAN on three strongly magnetic metals, the net moment's fall with pressure was within 12% of the measured one in two of them, but three times too small in YFe₂, and in 29 crystals whose d ln m/d ln V was 1 or more, another meta-GGA found no magnetic order in half, and typically differed by a factor of two in the rest."}, "notes": ["The values leave out spin–orbit coupling."], "caution": "The crystal's structure or ground state is in some doubt; see the notes after the results.", "structure": {"cell": {"a": 3.7, "b": 4.934, "c": 5.945}, "sites": [["Ni", "2a", 0, 0.2185, 0], ["Sb", "2a", 0, 0.4591, 0.3774], ["S", "2a", 0, 0.0453, 0.6334]], "relaxed_in": "r²SCAN", "starting_structure": "a calculated one from the Alexandria database"}, "values": {"log_moment_slope_with_log_volume": 4.72, "hydrostatic_bulk_modulus_GPa": 94.9}, "ground_state": {"method": "r²SCAN", "program": "dft", "energy_above_hull_meV_per_atom": 7, "magnetic_order": "ferromagnetic"}, "notes_on_the_results": {"notes": ["With 2% less and more volume (steps of 0.02 in ln V), and the shape and atoms relaxed, in the same magnetic order, the pressure changes by +2.01 and −1.79 GPa, which is a bulk modulus of 94.9 GPa. Each 1% of volume changes a by 0.38%, b by 0.31% and c by 0.31%.", "The integral of the spin density's size, which is 0.20 μB per atom, changes by −8.44% when squeezed and by +10.43% when stretched, so d ln m/d ln V is 4.72. The net moment changes by −0.034 and +0.042 μB per formula unit.", "The remaining notes are on the crystal's structure and ground state.", "The crystal lies 7 meV per atom above another structure of this formula, a measured one (COD 9012259) in space group P2_13.", "DFT often gives a metal weak moments that the real one lacks, so this one's may not be real."]}, "run_times": {"this_property": ["r²SCAN relaxation in a fixed cell, 6 runs (6 atoms, 840 k-points, spin-polarised): from 21 s to 68 s (both of those: 4 steps) on 16 vCPUs, summing to 3.8 min."]}}